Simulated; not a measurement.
{"material": "amorphous Zn₆₃In₂₄Ga₁₃ oxide", "nominal_atomic_percent": {"Ga": 5.95, "In": 10.98, "O": 54.23, "Zn": 28.83}, "how_its_cells_were_made": "The learned potential PET-MAD-S 1.6 cooled 6 melts of about 98 atoms (starting temperature 2700 to 3500 K) at 59 to 76 K/ps, with its pressure corrected to DFT's, to 45% of their starting temperature, and then to 300 K in a few ps. VASP, in r²SCAN+rVV10 without spin, then relaxed each glass's atoms and volume at 0 K. Springs kept the hot anions from pairing. So fast a quench leaves more disorder than a real glass has, and the composition may really crystallise or unmix.", "cell": "Number 5 of 6. One cell's values scatter about the glass's.", "atoms_in_the_cell": {"Ga": 6, "In": 10, "O": 52, "Zn": 28}, "structure": {"method": "A learned potential's quench, last relaxed in r²SCAN+rVV10 by our DFT code.", "cubic_cell_side_angstrom": 10.676, "positions_angstrom": {"Ga": [[6.32, 9.06, 2.05], [0.01, 3.1, 8.76], [0.98, 8.03, 1.27], [8.65, 1.0, 5.09], [9.32, 9.35, 3.08], [5.24, 3.48, 1.33]], "In": [[5.13, 4.25, 8.79], [2.78, 0.57, 5.57], [4.71, 0.84, 2.39], [3.55, 8.47, 3.37], [6.07, 6.76, 10.49], [0.21, 6.07, 7.1], [0.72, 8.83, 5.69], [7.36, 4.84, 6.63], [5.82, 1.45, 7.1], [3.1, 3.51, 4.22]], "O": [[5.38, 9.7, 3.53], [4.24, 5.68, 10.41], [9.06, 2.79, 4.98], [8.55, 0.96, 0.05], [3.87, 2.25, 0.81], [1.99, 9.73, 4.3], [2.01, 2.42, 5.9], [9.92, 5.82, 2.97], [5.03, 7.96, 1.29], [10.25, 7.2, 0.41], [1.12, 4.13, 3.95], [9.72, 10.47, 6.02], [6.19, 10.66, 1.12], [10.28, 8.14, 7.39], [6.95, 0.41, 8.54], [9.04, 5.88, 6.26], [2.07, 8.18, 10.45], [8.81, 3.24, 1.98], [9.67, 1.79, 8.08], [7.98, 8.39, 2.23], [3.39, 5.07, 7.83], [3.26, 1.51, 3.69], [0.76, 1.59, 1.6], [4.43, 4.46, 5.42], [1.7, 10.17, 7.12], [4.29, 4.6, 2.5], [7.14, 5.16, 4.49], [3.94, 10.35, 9.55], [9.62, 4.15, 9.83], [4.38, 7.14, 4.64], [6.91, 8.36, 6.24], [6.22, 2.44, 2.57], [4.25, 2.4, 8.14], [6.9, 3.19, 7.73], [6.79, 8.55, 9.57], [4.0, 7.72, 7.83], [2.11, 7.11, 2.45], [8.67, 0.35, 3.31], [0.15, 9.54, 1.98], [6.39, 5.9, 8.28], [0.52, 4.04, 7.24], [4.5, 10.53, 6.46], [10.25, 9.93, 9.55], [7.34, 5.73, 0.99], [1.69, 2.53, 9.38], [1.39, 4.61, 1.1], [1.54, 6.8, 5.59], [6.86, 0.87, 5.43], [9.65, 8.23, 4.51], [1.04, 6.33, 8.95], [3.19, 10.02, 1.91], [6.25, 3.49, 10.47]], "Zn": [[3.64, 9.08, 0.3], [10.63, 0.16, 7.8], [8.01, 2.01, 9.07], [2.52, 3.4, 7.51], [0.18, 3.19, 5.49], [5.84, 10.34, 9.9], [2.97, 6.56, 9.1], [8.7, 8.71, 6.42], [8.31, 9.89, 9.58], [3.59, 6.25, 6.23], [1.62, 0.25, 2.65], [1.94, 2.81, 0.7], [3.41, 9.51, 7.86], [10.39, 0.49, 0.45], [3.06, 5.66, 1.36], [5.96, 7.78, 7.77], [8.78, 6.38, 4.42], [7.84, 1.39, 1.79], [7.79, 3.54, 3.59], [1.0, 6.11, 3.82], [6.0, 9.74, 5.34], [0.33, 8.18, 9.29], [10.58, 3.88, 2.39], [8.82, 6.7, 1.61], [3.43, 1.51, 9.65], [0.23, 5.45, 10.47], [8.09, 4.05, 0.34], [5.3, 5.56, 4.02]]}}, "density": {"method": "The volume that VASP's r²SCAN+rVV10 gave after the learned potential's quench.", "known_error": "It was 4% from the measured density (root mean square) in 45 oxide glasses and dense films.", "g_per_cm3": 5.77}, "thermal_conductivity": {"method": "Calculated by the harmonic theory of Allen and Feldman, in r²SCAN+rVV10 without spin, by our plane-wave PAW DFT code. That relaxed the cell's atoms again at its volume, to 0.003 eV/Å, and found its force constants by perturbation theory, at 500 eV and Γ. They were interpolated to 4×4×4 wavevectors, with the long-ranged forces of the Born charges. A mode's diffusivity sums its couplings to the others by the heat flux, and we gave that sum's delta function a Gaussian's standard deviation of 0.98 meV, which is four spacings of the lower half of the modes. The modes have Bose–Einstein statistics, and the structure is frozen at every temperature. Anharmonicity, the long free paths of sound waves, any electrons' heat and a film's interfaces are left out.", "known_error": "It usually reads low, and it failed its check on films. For about 55 bulk oxide glasses at room temperature, it gave a median 0.8 of the measured value, and 0.65 to 1.1 for eight in ten. About a quarter of those were measured as diffusivities, which we multiplied by our own heat capacities. For 19 oxide and nitride films the median was 0.8 too, but that range was 0.5 to 1.6, and it predicted the changes between one laboratory's films no better than assuming none. In–Zn and In–Ga–Zn oxides read 0.45 to 0.75, and no oxide of Hf or Zr could be checked. Other temperatures are nearly unchecked, and the cold values can be much lower still, as Si₃N₄'s was at 100 K.", "at_300_k_w_per_m_k": 0.727, "along_x_y_and_z_at_300_k_w_per_m_k": [0.728, 0.758, 0.696], "by_temperature_w_per_m_k": {"100 K": 0.443, "150 K": 0.56, "200 K": 0.638, "250 K": 0.691, "300 K": 0.727, "400 K": 0.771, "500 K": 0.794, "600 K": 0.808}}, "dielectric_response": {"method": "Perturbation theory in r²SCAN+rVV10 by our DFT code, on a shifted 2×2×2 mesh, with the ions' part from the harmonic modes at Γ. One soft mode can dominate that part in a cell.", "known_error": "These weren't themselves checked against measurements. In 356 oxide cells both constants were a median 2% above those of a method in VASP, whose static constant erred by about 25% against measured oxides. That one was 1.6 to 1.8 times too high for five of nine films with much La or Zr, and only 0.4 to 0.6 of the four highest measured constants, those of Nb₂O₅, SrTa₂O₆, LaLuO₃ and a bismuth borate.", "electronic_dielectric_constant": 4.21, "static_dielectric_constant": 12.2, "mean_born_charges_e": {"Ga": 2.78, "In": 3.12, "O": -2.06, "Zn": 2.11}}, "run_times": ["r²SCAN+rVV10 relaxation, perturbation theory with a field and Allen–Feldman sums in our DFT code (96 atoms): 777 s on 16 vCPUs (AMD EPYC)."]}